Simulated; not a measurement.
{"formula": "KTmS2", "space_group": "R-3m", "property": "elastic stiffness", "method": {"name": "r²SCAN, from the stresses under strains of about 1% with the atoms relaxed, at 0 K", "program": "our DFT code", "known_error": "In our tests of r²SCAN on semiconductors and insulators without moments, the bulk modulus was typically 6% from the measured one (167 crystals), and the shear modulus 4%, mostly too high (57)."}, "notes": ["The constants are the independent ones, in Voigt's notation, with x along a and y in the plane of a and b.", "The first three moduli are a polycrystal's, as Hill's means of Reuss's and Voigt's bounds, and they give the sound speeds and the Debye temperature. The hydrostatic bulk modulus is a single crystal's, in the limit of zero pressure. The minimum conductivity is Cahill's estimate of what vibrations alone would carry in the same solid fully disordered, at high temperature, and isn't the crystal's.", "An elastically stable crystal can still have unstable vibrations.", "With 4f held in the core, any softening from those electrons' order or their response to a strain is left out. In our tests on 19 such crystals of trivalent lanthanides, eight of them elements, the bulk modulus was typically 4% from the measured one.", "The remaining notes are on the crystal's structure and ground state.", "Tm is calculated as trivalent, with its 4f electrons held in the core, so their moment and levels are left out. Its PAW file is pslibrary's, regenerated with an added f projector that was set by agreement with VASP.", "Tm's empty 4f level may really lie below the conduction band, and narrow the gap.", "The gap in r²SCAN is usually too narrow, unless a real 4f level lies inside it."], "values": {"bulk_modulus_GPa": 49.9, "shear_modulus_GPa": 32.9, "young_modulus_GPa": 80.9, "poisson_ratio": 0.23, "elastically_stable": true, "elastic_constants_GPa": {"C11": 105, "C12": 26.8, "C13": 26.2, "C33": 83.5, "C44": 30.7, "C14": 10.2}, "density_g_per_cm3": 4.52, "hydrostatic_bulk_modulus_GPa": 49.6, "bulk_modulus_bounds_GPa": [49.6, 50.1], "shear_modulus_bounds_GPa": [31.5, 34.3], "universal_anisotropy_index": 0.46, "bulk_over_shear_modulus": 1.52, "young_moduli_along_x_y_z_GPa": [87.9, 87.9, 73.1], "linear_compressibilities_along_x_y_z_per_TPa": [5.96, 5.96, 8.23], "longitudinal_sound_speed_km_per_s": 4.56, "transverse_sound_speed_km_per_s": 2.7, "mean_sound_speed_km_per_s": 2.99, "debye_temperature_K": 304, "minimum_lattice_thermal_conductivity_W_per_m_K": 0.65}, "structure": {"cell": {"a": 3.977, "c": 21.913}, "sites": [["K", "3a", 0, 0, 0], ["Tm", "3b", 0, 0, 0.5], ["S", "6c", 0, 0, 0.2333]], "relaxed_in": "r²SCAN", "starting_structure": "a measured one from the Crystallography Open Database"}, "ground_state": {"method": "r²SCAN", "program": "our DFT code", "energy_above_hull_meV_per_atom": 0, "magnetic_order_without_4f_moments": "none"}, "run_times": {"this_property": ["Our DFT code, r²SCAN relaxation in a fixed cell for the elastic constants, 5 runs (4 atoms, 242 k-points): from 6 s (1 step) to 24 s (3 steps) on 4 vCPUs (AMD EPYC), summing to 64 s."]}}